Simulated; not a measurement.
{"formula": "SmRh2", "space_group": "Fd-3m", "property": "relaxed structure and ground state", "method": {"name": "r²SCAN+rVV10", "program": "our DFT code", "in_general": "The crystal is relaxed with density functional theory in our DFT code, a plane-wave PAW code, using r²SCAN+rVV10, with spin. That is r²SCAN, a meta-GGA functional, with the nonlocal rVV10 term for dispersion forces. DFT starts from a learned potential's guess (PET-MAD or PET-OMat) where that lies near the starting structure, and from the starting structure too where the guess goes far. A few collinear magnetic orders are tried wherever a moment survives, and the relaxation keeps the starting symmetry unless such an order lowers it. All this is at 0 K, for perfectly ordered crystals, without zero-point energy, spin–orbit coupling or a Hubbard U.", "caveats": ["Holding 4f in the core leaves false steps in formation energy. Beyond La's own error against measurement, our sesquioxides in plain r²SCAN are bound too weakly by 0.4 eV for each Pr, 0.25 for Nd and 0.1 for Sm, and too strongly by up to 0.1 for Tb to Er and 0.2 for Tm.", "The steps are smaller in alloys. The energy above competing phases mostly cancels these steps. A frozen 4f shell overstates the lanthanides' contraction. In our r²SCAN tests against measured cells, insulators' volumes were typically 2% too large with Pr or Nd and 1 to 2% too small with Dy to Tm, against 0.5% too large with Y, La or Lu.", "Our PAW files hold the 4f electrons of Sm in the core, as those of a trivalent ion, so its 4f moments and levels are left out unless a method treats that shell by name."]}, "notes": ["Sm is calculated as trivalent, with its 4f electrons held in the core, so their moment and levels are left out. Its PAW file is pslibrary's, regenerated by Quantum ESPRESSO 7.5's atomic code with an added f projector that was set by agreement with VASP.", "Holding 4f in the core leaves false steps in formation energy. Beyond La's own error against measurement, our sesquioxides in plain r²SCAN are bound too weakly by 0.4 eV for each Pr, 0.25 for Nd and 0.1 for Sm, and too strongly by up to 0.1 for Tb to Er and 0.2 for Tm. Gd's and Lu's, with 4f in the valence, are 0.15 and 0.2 too weak on that scale. The steps are smaller in alloys. The energy above competing phases mostly cancels these steps. A frozen 4f shell overstates the lanthanides' contraction. In our r²SCAN tests against measured cells, insulators' volumes were typically 2% too large with Pr or Nd and 1 to 2% too small with Dy to Tm, against 0.5% too large with Y, La or Lu."], "structure": {"origin_choice": 2, "cell": {"a": 7.523}, "sites": [["Sm", "8a", 0.125, 0.125, 0.125], ["Rh", "16d", 0.5, 0.5, 0.5]], "relaxed_in": "r²SCAN+rVV10", "starting_structure": "a measured one from the Crystallography Open Database", "before_relaxation": {"space_group": "Fd-3m", "origin_choice": 2, "cell": {"a": 7.54}, "sites": [["Sm", "8a", 0.125, 0.125, 0.125], ["Rh", "16d", 0.5, 0.5, 0.5]]}}, "values": {"volume_Å3_per_atom": 17.74, "density_g_per_cm3": 11.11, "band_gap_eV": 0.0, "magnetic_order_without_4f_moments": "none"}, "measured": ["Measured at an unlisted temperature: a = 7.540 Å (Zeitschrift für Metallkunde 64, 197, 1973; COD 1538084). The relaxed volume is 0.7% smaller."], "notes_on_the_results": {"notes": ["Relaxed SmRh₂: space group Fd-3m, 6 atoms in the primitive cell, 17.74 Å³ per atom, 11.11 g/cm³", "Neighbours: Sm has 12 Rh at 3.12 Å and 4 Sm at 3.26 Å. Rh has 6 Rh at 2.66 Å and 6 Sm at 3.12 Å [icosahedron].", "Formation energy: −0.753 eV per atom, from rhombohedral Sm (space group R-3m) and fcc Rh (space group Fm-3m).", "Magnetism: no moments. No lower state came from starting with parallel spins. Sm's 4f moment is left out, since its 4f electrons are held in the core.", "Band gap (r²SCAN+rVV10): none, so it is a metal. The density of states at the Fermi level, averaged over about 0.1 eV, is 0.44 per eV per atom."]}, "run_times": {"this_calculation": ["The learned potential PET-OMat, first guess at the structure, which DFT may not use (6 atoms): 7 s on 4 vCPUs (AMD EPYC).", "Our DFT code, r²SCAN+rVV10 single point, 5 runs (6 atoms): from 4 s (7×7×7 k-mesh, light settings) to 8 s (7×7×7 k-mesh, spin-polarised, light settings) on 4 vCPUs (AMD EPYC), summing to 28 s.", "Our DFT code, r²SCAN+rVV10 relaxation (6 atoms, 7×7×7 k-mesh, 5 steps): 7 s on 4 vCPUs (AMD EPYC).", "Our DFT code, r²SCAN+rVV10 single point with band energies (6 atoms, 432 k-points, bands at 83 k-points): 13 s on 4 vCPUs (AMD EPYC).", "Together these used 3.7 vCPU-minutes."]}}